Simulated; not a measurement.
{"title": "Inhibitor's displacement, on hydroxylated α-Al₂O₃(0001), with 15.3 bridging OH per nm²: first SiMe₃(NMe₂) binds at O–H and loses NMe₂ as HNMe₂; and in this step Al₂Me₆ displaces the grafted silyl group, which leaves with Me", "sort": "inhibitor's displacement", "process": "Steps of this sort occur in area-selective deposition. These molecules and this surface are one of many combinations that were calculated for comparison, and need not be a working process.", "equation": "O–SiMe₃* + Al₂Me₆ → O–Al₂Me₅* + SiMe₄", "notation": "A star marks what is bound to the surface. The atoms before a grafted atom count the surface's hydrogens that its ligands have taken, and it may be bonded to more. Me is methyl and NMe₂ is dimethylamido.", "surface": "hydroxylated α-Al₂O₃(0001), with 15.3 bridging OH per nm², carrying the product of O–H* + SiMe₃(NMe₂) → O–SiMe₃* + HNMe₂. Its Si atom is bonded to one O of the face's own", "molecules": ["SiMe₃(NMe₂), (dimethylamino)trimethylsilane (DMATMS)", "Al₂Me₆, trimethylaluminium dimer"], "series": [{"series": "on several surfaces: first SiMe₃(NMe₂) binds at X–H and loses NMe₂ as HNMe₂; and in this step Al₂Me₆ displaces the grafted silyl group, which leaves with Me", "what_changes": "the surface", "here": "hydroxylated α-Al₂O₃(0001), with 15.3 bridging OH per nm²"}, {"series": "on hydroxylated α-Al₂O₃(0001), with 15.3 bridging OH per nm²: first SiMe₃(NMe₂) binds at O–H and loses NMe₂ as HNMe₂; and in this step a precursor of Al displaces the grafted silyl group, which leaves with Me", "what_changes": "the rest of the precursor", "here": "Al₂Me₆"}], "method": {"slab": "The slab was cut from the bulk crystal, with 4 Al–O₃–Al layers, of which the lowest is held. Each outer Al was replaced by three H. Its back is bare and relaxed. The cell has r²SCAN+rVV10's own lattice constants. For this record DFT relaxed all but the 35 held atoms of the slab's 166 (Al₄₉SiC₃H₂₉O₈₄), in a periodic cell of 12.58 by 12.58 Å at 120° (1.37 nm²) that is 25 Å high.", "dft": "Plane-wave PAW DFT in our DFT code, with a cutoff of 540 eV (around which the plane waves fade out), the Γ point alone, Gaussian smearing of 0.01 eV and a dipole correction. Each gas is one molecule in a box, at the same cutoff. Structures were converged on r²SCAN+rVV10's own forces, to 0.03 eV/Å unless a doubt says otherwise, by our optimiser, in which a learned potential only chooses the next point. Each energy is then a single point with a search for lower electronic states, magnetic ones included. The values in HSE06-D3(BJ), rev-vdW-DF2, RPBE and ωB97M-V are such single points on r²SCAN+rVV10's structures, and not those methods' own minima or saddles. RPBE has no dispersion term, so can put a state that dispersion binds, as it does a large adsorbed molecule, far too high.", "search": "Paths were searched with the potential PET-MAD (PET-MAD-S 1.6, learned from r²SCAN without spin), with D3(BJ) added. From 2 choices of reacting atoms it relaxed 253 poses with the bonds half made, tried to climb from 40 of them to saddles, and drove the bonds from 52 other starts, and found 4 paths, repeats included. A second learned potential made 75 further searches for saddles and relaxed 200 poses of the adsorbed gas. 4 of the lowest paths were then tried in DFT. The record gives one that runs downhill from the gas if there is one, and otherwise the lowest, preferring those without side reactions. Each saddle has a negative curvature in DFT, and was followed down on both sides. A lower path, or another reaction altogether, may exist. Any barrier between the gas and the path's start wasn't searched for in DFT.", "zero_point_terms": "They are harmonic, from the vibrations of 19 atoms at and around the reacting bonds, with all the others held. Each is for r²SCAN+rVV10's own states, and needn't suit a method whose value is between others. None is given for a value whose free molecule isn't wholly among those atoms.", "warnings": "The optimiser's points go through the program's interface for dynamics, which can warn of a trajectory's energy whenever the search jumps to an unrelated structure. A real change of electronic state at a given structure shows against its single point, and is then listed as a doubt."}, "known_errors": ["This sort of step hasn't been checked against measurements. Where 17 of our saddles' energies from the gas were set against experiments, mostly for small molecules on silicon and metals, r²SCAN+rVV10 was off by 0.38 eV on average (70% of their mean size), and too low in 16. On the same structures the error was 0.30 eV (55%) in rev-vdW-DF2, 0.28 eV (51%) in RPBE.", "In 97 random steps of this kind, searched with one potential, a second search with twice the tries found a path more than 0.1 eV lower, or one with no barrier, in 16, where barriers averaged 0.9 eV. Three slower ones hadn't ended, and neither search can find a mechanism that wasn't among its routes.", "On our structures, mostly of non-metals, VASP's single points repeated 133 of r²SCAN+rVV10's barriers to 0.008 eV on average (1% of their mean size), and 159 reaction energies to 0.012 eV (1%). A finer k-mesh moved such values by under 0.01 eV on average (under 1%), and by 0.17 eV at most.", "Energies are electronic ones, extrapolated to no smearing, with no zero-point, thermal or entropy terms and no spin–orbit coupling. They hold for this slab and coverage, and the slab's size wasn't varied for this case."], "doubts": ["Some of these results are doubtful; see the notes after them."], "reacting_bonds": {"site_and_mechanism": "across the silyl group's Si–O bond", "bonds_to_form": ["Al167–O114", "Si154–C168"], "bonds_to_break": ["Si154–O114"], "bonds_free_to_break_or_stay": ["Al167–C168", "Al167–C176"]}, "outcome": "Two saddles were found on the path.", "values": [{"quantity": "barrier, with further reactions", "definition": "The energy of saddle 1 less that of the adsorbed complex. It's the path's largest rise from a minimum to a later saddle. The path itself starts 0.64 eV above the latter, and no barrier between those two was calculated. It isn't that of the equation as written, since other bonds have changed too (in saddle 1, Al100–O114 parted).", "eV": {"r²SCAN+rVV10": 2.65, "HSE06-D3(BJ)": 2.58, "rev-vdW-DF2": 2.54, "RPBE": 3.18, "ωB97M-V": 2.6}, "agreement": "The slab's 4 methods with dispersion span 0.11 eV, or 4% of r²SCAN+rVV10's value.", "zero_point_term_to_add_eV": {"r²SCAN+rVV10": -0.03}}, {"quantity": "saddle's energy from the gas, with further reactions", "definition": "The energy of saddle 1 less that of the reactants apart. It's negative where the saddle lies below the gas's level. It isn't that of the equation as written, since other bonds have changed too (in saddle 1, Al100–O114 parted).", "eV": {"r²SCAN+rVV10": 1.9, "HSE06-D3(BJ)": 1.7, "rev-vdW-DF2": 1.88, "RPBE": 3.59, "ωB97M-V": 1.77}, "agreement": "The slab's 4 methods with dispersion agree on the sign, and span 0.20 eV, or 11% of r²SCAN+rVV10's value. RPBE, without dispersion, has the same sign as r²SCAN+rVV10."}, {"quantity": "reverse barrier, with further reactions", "definition": "The energy of saddle 1 less that of the path's end. It's the largest such rise on the way back from the path's end. It isn't that of the equation as written, since other bonds have changed too (in saddle 1, Al100–O114 parted).", "eV": {"r²SCAN+rVV10": 3.07, "HSE06-D3(BJ)": 3.13, "rev-vdW-DF2": 3.07, "RPBE": 4.03, "ωB97M-V": 3.08}, "agreement": "The slab's 4 methods with dispersion span 0.06 eV, or 2% of r²SCAN+rVV10's value.", "zero_point_term_to_add_eV": {"r²SCAN+rVV10": -0.04}}, {"quantity": "largest rise, with further reactions", "definition": "Each method's own largest rise from one state to a later one, between the reactants and the products, among the states that it calculated. In r²SCAN+rVV10 it's from the adsorbed complex to saddle 1. It isn't that of the equation as written, since other bonds have changed too (in saddle 1, Al100–O114 parted).", "eV": {"r²SCAN+rVV10": 2.65, "HSE06-D3(BJ)": 2.58, "rev-vdW-DF2": 2.54, "RPBE": 3.59, "ωB97M-V": 2.6}, "agreement": "The slab's 4 methods with dispersion span 0.11 eV, or 4% of r²SCAN+rVV10's value.", "zero_point_term_to_add_eV": {"r²SCAN+rVV10": -0.03}}, {"quantity": "adsorption energy", "definition": "The energy of the adsorbed complex less that of the reactants apart. It's negative where the gas binds, before it reacts. Only places near the reacting sites were searched.", "eV": {"r²SCAN+rVV10": -0.75, "HSE06-D3(BJ)": -0.88, "rev-vdW-DF2": -0.67, "RPBE": 0.41, "ωB97M-V": -0.82}, "agreement": "The slab's 4 methods with dispersion agree on the sign, and span 0.21 eV, or 28% of r²SCAN+rVV10's value. RPBE, without dispersion, has the opposite sign to r²SCAN+rVV10."}, {"quantity": "reaction energy", "definition": "The energy of the products apart less that of the reactants apart. It's negative where the step releases energy. The surface after was relaxed from this path's end, and may not be in its lowest form.", "eV": {"r²SCAN+rVV10": -0.63, "HSE06-D3(BJ)": -0.75, "rev-vdW-DF2": -0.67, "RPBE": -0.7, "ωB97M-V": -0.7}, "agreement": "The slab's 4 methods with dispersion agree on the sign, and span 0.12 eV, or 19% of r²SCAN+rVV10's value. RPBE, without dispersion, has the same sign as r²SCAN+rVV10."}, {"quantity": "reaction energy to the lowest product found", "definition": "The same equation's energy, to the lowest product of a separate search over sites and conformers, which a learned potential proposed and DFT relaxed. No path to that product was calculated. This case's series take this value. Its route or site, before it relaxed: across the silyl group's Si–O bond. In it O114 is bonded to Al167, Al110 and Al100; Al167 is bonded to O114, O128, C172 and C189; C176 is bonded to H179, H178, H177 and Al180.", "eV": {"r²SCAN+rVV10": -1.0, "HSE06-D3(BJ)": -1.14, "rev-vdW-DF2": -1.05, "RPBE": -0.93, "ωB97M-V": -1.06}, "agreement": "The slab's 4 methods with dispersion agree on the sign, and span 0.14 eV, or 14% of r²SCAN+rVV10's value. RPBE, without dispersion, has the same sign as r²SCAN+rVV10."}, {"quantity": "reaction energy before anything leaves", "definition": "The energy of the path's end less that of the reactants apart.", "eV": {"r²SCAN+rVV10": -1.17, "HSE06-D3(BJ)": -1.43, "rev-vdW-DF2": -1.2, "RPBE": -0.44, "ωB97M-V": -1.31}, "agreement": "The slab's 4 methods with dispersion agree on the sign, and span 0.26 eV, or 22% of r²SCAN+rVV10's value. RPBE, without dispersion, has the same sign as r²SCAN+rVV10."}, {"quantity": "desorption energy of what leaves", "definition": "The energy of the products apart less that of the path's end. It includes the surface's relaxation afterwards, and no barrier to it was searched for.", "eV": {"r²SCAN+rVV10": 0.55, "HSE06-D3(BJ)": 0.68, "rev-vdW-DF2": 0.52, "RPBE": -0.26, "ωB97M-V": 0.61}, "agreement": "The slab's 4 methods with dispersion agree on the sign, and span 0.16 eV, or 29% of r²SCAN+rVV10's value. RPBE, without dispersion, has the opposite sign to r²SCAN+rVV10."}], "notes": ["No rate is given, since the barrier or the vibrations that were calculated don't support one."], "states": {"about": "All of these are r²SCAN+rVV10's, unless a key names another method. An atom's number is its place in the cell, and a bonded neighbour is any atom within about 1.3 times the sum of the covalent radii, which at a saddle can be a mere contact. Energies count from the surface before the step, with any arriving gas far away. An imaginary wavenumber is from DFT's curvature along a direction that the optimiser's model gave, so its size is a lower limit. Stiff vibrations are the harmonic ones above 1300 cm⁻¹, of the atoms around the reacting bonds alone. A slab's gap and edges are those of the whole thin slab at its k-points, surface states and underside included, so they aren't the material's own. Where a molecule has no bound empty level, its LUMO is a state of its box. The dipole is the whole cell's, and is positive where its positive end is on top.", "in_order": [{"state": "the surface before the step", "is": "a minimum", "lengths_Å": {"Si154–O114": 1.65}, "bonded_neighbours_Å": {"O114": "Si154 1.65, Al110 1.85, Al100 2.07", "Si154": "O114 1.65, C163 1.88, C159 1.88, C155 1.89"}, "bader_charges_e": {"O114": -1.7, "Si154": 3.05}, "gap_eV": {"r²SCAN+rVV10": 5.03, "HSE06-D3(BJ)": 5.72}, "band_edges_from_the_vacuum_eV": {"r²SCAN+rVV10": {"highest_filled": -5.69, "lowest_empty": -0.66}, "HSE06-D3(BJ)": {"highest_filled": -6.45, "lowest_empty": -0.73}}, "dipole_e_Å": 0.74}, {"state": "the arriving gas", "is": "a molecule of Al₂C₆H₁₈", "lengths_Å": {"Al167–C168": 1.95, "Al167–C176": 2.13}, "bonded_neighbours_Å": {"Al167": "C168 1.95, C172 1.96, C189 2.13, C176 2.13", "C168": "H169 1.09, H170 1.09, H171 1.09, Al167 1.95", "C176": "H178 1.09, H177 1.10, H179 1.10, Al180 2.13, Al167 2.13"}, "bader_charges_e": {"Al167": 2.39, "C168": -0.72, "C176": -0.9}, "homo_lumo_gap_eV": {"r²SCAN+rVV10": 6.08, "HSE06-D3(BJ)": 6.39}}, {"state": "the adsorbed complex", "is": "a minimum off the path, the lowest that was found with the gas whole, which may lie at another site", "energy_eV": -0.75, "lengths_Å": {"Al167–C168": 1.95, "Al167–C176": 2.12, "C172–H136": 2.43, "H174–H136": 2.04}, "bonded_neighbours_Å": {"H136": "O115 0.96", "Al167": "C168 1.95, C172 1.96, C176 2.12, C189 2.13", "C168": "H170 1.09, H171 1.09, H169 1.09, Al167 1.95", "C172": "H175 1.10, H174 1.10, H173 1.10, Al167 1.96", "H174": "C172 1.10", "C176": "H178 1.09, H179 1.10, H177 1.10, Al167 2.12, Al180 2.13"}, "bader_charges_e": {"H136": 0.57, "Al167": 2.39, "C168": -0.72, "C172": -0.76, "H174": 0.0, "C176": -0.94, "sum over the atoms from the gas": 0.01}, "gap_eV": {"r²SCAN+rVV10": 4.84, "HSE06-D3(BJ)": 5.53}, "dipole_e_Å": 0.79}, {"state": "the path's start", "is": "a minimum", "energy_eV": -0.11, "lengths_Å": {"Al167–O114": 1.79, "Si154–C168": 3.81, "Si154–O114": 1.63, "Al167–C168": 1.97, "Al167–C176": 5.36}, "other_bonds_since_the_reactants": "Al100–O114 and Al110–O114 parted"}, {"state": "saddle 1", "is": "a saddle", "energy_eV": 1.9, "lengths_Å": {"Al167–O114": 1.92, "Si154–C168": 2.34, "Si154–O114": 1.73, "Al167–C168": 2.2, "Al167–C176": 4.98}, "angles_deg": {"Si154–O114–Al167": 94, "C168–Al167–O114": 96, "C176–Al167–O114": 144, "O114–Si154–C168": 97, "Al167–C168–Si154": 72}, "imaginary_wavenumber_per_cm": 137, "bonded_neighbours_Å": {"O114": "Si154 1.73, Al167 1.92, Al110 2.02", "Si154": "O114 1.73, C163 1.92, C159 1.93, C155 1.96, C168 2.34", "Al167": "O114 1.92, O129 2.10, C172 2.00, C189 2.07, C168 2.20", "C168": "H171 1.09, H169 1.09, H170 1.10, Al167 2.20, Si154 2.34", "C176": "H178 1.09, H179 1.09, H177 1.10, Al180 1.96"}, "bader_charges_e": {"O114": -1.71, "Si154": 2.96, "Al167": 2.46, "C168": -0.66, "C176": -0.74}, "gap_eV": {"r²SCAN+rVV10": 3.78, "HSE06-D3(BJ)": 4.3}, "dipole_e_Å": -0.28, "other_bonds_since_the_reactants": "O129–Al167 formed, and Al100–O114 and Al180–C189 parted"}, {"state": "intermediate 1", "is": "a minimum", "energy_eV": 1.64, "lengths_Å": {"Al167–O114": 1.79, "Si154–C168": 1.94, "Si154–O114": 1.88, "Al167–C168": 3.03, "Al167–C176": 5.17}, "other_bonds_since_the_reactants": "O129–Al167 formed, and Al100–O114 and Al180–C189 parted"}, {"state": "saddle 2", "is": "a saddle", "energy_eV": 1.66, "lengths_Å": {"Al167–O114": 1.78, "Si154–C168": 1.94, "Si154–O114": 2.05, "Al167–C168": 3.25, "Al167–C176": 5.2}, "angles_deg": {"Si154–O114–Al167": 101, "C168–Al167–O114": 79, "C176–Al167–O114": 138, "O114–Si154–C168": 116, "Al167–C168–Si154": 64}, "imaginary_wavenumber_per_cm": 79, "bonded_neighbours_Å": {"O114": "Al167 1.78, Al110 1.98, Si154 2.05", "Si154": "C168 1.94, C163 1.95, C155 1.95, C159 1.96, O114 2.05", "Al167": "O114 1.78, O129 1.87, C172 1.98, C189 2.02", "C168": "H171 1.09, H169 1.09, H170 1.10, Si154 1.94", "C176": "H178 1.09, H179 1.09, H177 1.10, Al180 1.95"}, "bader_charges_e": {"O114": -1.68, "Si154": 2.92, "Al167": 2.46, "C168": -0.67, "C176": -0.74}, "gap_eV": {"r²SCAN+rVV10": 3.33, "HSE06-D3(BJ)": 3.87}, "dipole_e_Å": -0.37, "other_bonds_since_the_reactants": "O129–Al167 formed, and Al100–O114 and Al180–C189 parted"}, {"state": "the path's end", "is": "a minimum", "energy_eV": -1.17, "lengths_Å": {"Al167–O114": 1.76, "Si154–C168": 1.87, "Si154–O114": 5.64, "Al167–C168": 6.76, "Al167–C176": 5.25}, "bonded_neighbours_Å": {"O114": "Al167 1.76, Al110 1.82, Al100 1.94", "Si154": "C168 1.87, C159 1.87, C163 1.88, C155 1.88", "Al167": "O114 1.76, O129 1.94, C172 1.98, C189 2.01", "C168": "H170 1.09, H169 1.09, H171 1.09, Si154 1.87", "C176": "H179 1.09, H178 1.09, H177 1.10, Al180 1.96"}, "bader_charges_e": {"O114": -1.71, "Si154": 2.94, "Al167": 2.47, "C168": -0.73, "C176": -0.72}, "gap_eV": {"r²SCAN+rVV10": 5.02, "HSE06-D3(BJ)": 5.69}, "dipole_e_Å": 0.15, "other_bonds_since_the_reactants": "O129–Al167 formed, and Al180–C189 parted"}, {"state": "the surface after the step", "is": "a minimum", "lengths_Å": {"Al167–O114": 1.76, "Al167–C176": 5.23}, "stiff_vibrations_per_cm": [1448, 1450, 3009, 3071, 3081], "bonded_neighbours_Å": {"O114": "Al167 1.76, Al110 1.82, Al100 1.94", "Al167": "O114 1.76, O129 1.95, C172 1.98, C189 2.01", "C176": "H178 1.09, H179 1.09, H177 1.10, Al180 1.96"}, "bader_charges_e": {"O114": -1.71, "Al167": 2.47, "C176": -0.73}, "gap_eV": {"r²SCAN+rVV10": 5.04, "HSE06-D3(BJ)": 5.67}, "band_edges_from_the_vacuum_eV": {"r²SCAN+rVV10": {"highest_filled": -6.27, "lowest_empty": -1.23}, "HSE06-D3(BJ)": {"highest_filled": -6.91, "lowest_empty": -1.24}}, "dipole_e_Å": 0.12, "other_bonds_since_the_reactants": "O129–Al167 formed, and Al180–C189 parted"}, {"state": "the leaving gas", "is": "a molecule of SiC₄H₁₂", "lengths_Å": {"Si154–C168": 1.87}, "stiff_vibrations_per_cm": [1455, 1456, 3022, 3097, 3097], "bonded_neighbours_Å": {"Si154": "C163 1.87, C159 1.87, C155 1.87, C168 1.87", "C168": "H169 1.09, H170 1.09, H171 1.09, Si154 1.87"}, "bader_charges_e": {"Si154": 2.94, "C168": -0.72}, "homo_lumo_gap_eV": {"r²SCAN+rVV10": 7.07, "HSE06-D3(BJ)": 7.35}}]}, "structures": {"about": "Positions in Å of the reacting groups and the atoms that hold them, with the vacuum along +z. The slab is periodic in its plane, so two bonded atoms may be printed a cell apart. The minima and saddles are r²SCAN+rVV10's.", "the path's start": "Al100 1.82 5.09 11.20; Al110 2.79 7.92 11.60; O114 0.31 9.17 15.66; O129 2.25 9.25 12.64; Si154 -0.10 7.67 16.13; C155 1.02 6.45 15.24; H156 2.05 6.54 15.60; H157 0.71 5.41 15.40; H158 1.03 6.65 14.16; C159 0.05 7.33 17.96; H160 -0.61 7.97 18.55; H161 1.06 7.47 18.33; H162 -0.25 6.29 18.15; C163 -1.90 7.32 15.65; H164 -1.94 6.81 14.69; H165 -2.46 8.26 15.61; H166 -2.39 6.68 16.39; Al167 0.95 10.57 16.57; C168 1.71 10.18 18.34; H169 2.14 11.10 18.74; H170 1.00 9.82 19.09; H171 2.53 9.45 18.31; C172 2.31 11.56 15.48; H173 1.93 12.35 14.82; H174 2.93 10.86 14.90; H175 2.98 12.06 16.19; C176 -2.94 13.78 18.37; H177 -3.74 14.54 18.33; H178 -3.34 12.95 18.95; H179 -2.13 14.23 18.95; Al180 -2.38 13.26 16.56; C181 -1.49 14.75 15.55; H182 -2.08 15.19 14.74; H183 -0.50 14.45 15.14; H184 -1.27 15.56 16.25; C185 -3.72 12.11 15.61; H186 -4.60 12.63 15.21; H187 -3.25 11.51 14.81; H188 -4.10 11.38 16.34; C189 -0.68 11.82 16.74; H190 -0.91 11.87 15.67; H191 -0.24 12.70 17.20; H192 -1.39 11.25 17.35", "saddle 1": "Al100 1.81 5.07 11.20; Al110 2.69 7.79 11.88; O114 1.92 7.18 13.65; O129 2.32 9.41 12.70; Si154 1.87 6.13 15.03; C155 1.61 4.19 15.19; H156 2.37 3.56 14.74; H157 1.76 4.12 16.28; H158 0.62 3.76 15.03; C159 3.75 5.87 15.37; H160 4.36 6.78 15.31; H161 4.14 5.14 14.66; H162 3.91 5.47 16.37; C163 0.05 6.43 15.55; H164 -0.61 5.92 14.84; H165 -0.24 7.48 15.59; H166 -0.14 6.00 16.54; Al167 2.17 8.78 14.70; C168 2.26 7.77 16.65; H169 1.64 8.51 17.16; H170 1.99 6.85 17.18; H171 3.30 7.94 16.95; C172 3.83 9.77 15.22; H173 3.67 10.11 16.25; H174 4.08 10.66 14.64; H175 4.74 9.15 15.28; C176 0.31 11.51 18.42; H177 0.23 12.29 19.19; H178 -0.50 10.80 18.61; H179 1.25 10.99 18.60; Al180 0.23 12.31 16.63; C181 1.81 13.29 15.97; H182 1.89 14.26 16.48; H183 1.76 13.50 14.90; H184 2.75 12.76 16.18; C185 -1.52 12.75 15.82; H186 -1.63 13.83 15.66; H187 -1.66 12.24 14.86; H188 -2.35 12.45 16.46; C189 0.64 10.05 15.26; H190 -0.32 10.27 14.79; H191 1.25 10.98 15.25; H192 0.43 9.78 16.29", "saddle 2": "Al100 1.80 5.06 11.22; Al110 2.69 7.75 11.89; O114 1.96 7.24 13.65; O129 2.38 9.46 12.65; Si154 1.90 6.04 15.33; C155 1.71 4.11 15.50; H156 2.33 3.57 14.78; H157 2.10 3.84 16.49; H158 0.69 3.73 15.45; C159 3.85 5.85 15.23; H160 4.41 6.79 15.22; H161 4.22 5.19 14.45; H162 4.11 5.38 16.19; C163 -0.02 6.32 15.28; H164 -0.57 5.73 14.55; H165 -0.34 7.36 15.17; H166 -0.36 5.99 16.27; Al167 2.20 8.84 14.40; C168 2.05 6.94 17.04; H169 1.25 7.65 17.27; H170 1.94 6.13 17.76; H171 3.01 7.41 17.24; C172 3.83 9.44 15.35; H173 3.65 9.48 16.43; H174 4.06 10.47 15.05; H175 4.75 8.86 15.23; C176 0.35 11.48 18.48; H177 0.19 12.24 19.25; H178 -0.42 10.72 18.63; H179 1.32 11.02 18.71; Al180 0.29 12.27 16.70; C181 1.87 13.21 15.99; H182 1.99 14.18 16.47; H183 1.80 13.40 14.91; H184 2.80 12.66 16.18; C185 -1.44 12.65 15.83; H186 -1.58 13.72 15.66; H187 -1.54 12.14 14.86; H188 -2.29 12.32 16.44; C189 0.77 9.91 15.35; H190 -0.29 10.01 15.10; H191 1.26 10.90 15.30; H192 0.83 9.57 16.38", "the path's end": "Al100 1.79 5.21 11.48; Al110 2.71 7.72 11.65; O114 1.62 6.72 12.70; O129 2.30 9.15 12.85; Si154 -0.49 3.14 16.51; C155 -1.62 1.82 15.80; H156 -1.29 1.56 14.78; H157 -1.58 0.90 16.39; H158 -2.67 2.15 15.77; C159 1.25 2.82 15.90; H160 1.96 3.56 16.29; H161 1.30 2.84 14.81; H162 1.60 1.83 16.23; C163 -1.06 4.85 15.98; H164 -1.12 4.99 14.89; H165 -0.37 5.60 16.37; H166 -2.05 5.07 16.39; Al167 1.81 7.75 14.11; C168 -0.54 3.07 18.38; H169 -1.55 3.21 18.76; H170 -0.18 2.11 18.75; H171 0.09 3.85 18.82; C172 3.35 7.43 15.33; H173 3.03 7.42 16.37; H174 4.14 8.18 15.27; H175 3.82 6.45 15.15; C176 -0.90 9.08 18.41; H177 -1.48 9.59 19.18; H178 -1.07 8.01 18.54; H179 0.16 9.28 18.64; Al180 -1.41 9.70 16.62; C181 -0.84 11.49 16.00; H182 -1.47 12.26 16.47; H183 -0.96 11.60 14.92; H184 0.20 11.74 16.25; C185 -3.10 9.07 15.83; H186 -3.95 9.43 16.44; H187 -3.25 9.47 14.82; H188 -3.21 7.98 15.79; C189 0.28 8.28 15.30; H190 -0.69 7.94 14.94; H191 0.36 9.38 15.33; H192 0.48 7.89 16.30"}, "notes_on_the_results": {"doubts": ["The path's start lies 0.64 eV above the adsorbed complex. No path up to it was converged, so a higher saddle may lie there. Or a much easier way may start from that complex.", "By the path's start, Al100–O114 and Al110–O114 parted too. The equation doesn't show that, and the energies include it.", "Another proposed path, which might be lower, came to nothing in DFT. It reacted in another way first.", "In saddle 1 the molecule comes within 2.5 Å of its periodic image, so the values are those of a crowded layer.", "The path starts where Al167–C176 parted already. No path up to there was converged, so a higher saddle may come first."]}, "run_times": ["search for the lowest product with the learned potential PET-MAD and D3(BJ), 2 runs (176 to 192 atoms): 806 to 1,058 s each on 16 vCPUs (AMD EPYC).", "first guesses at the step's saddles with the learned potential PET-MAD and D3(BJ), 2 runs (176 to 192 atoms): 405 to 1,444 s each on 16 vCPUs (AMD EPYC, Intel Xeon).", "relaxations with a learned potential, and not DFT, 3 runs (166 to 192 atoms): 24 to 85 s each on one shared H100.", "checks of the proposed structures with the learned potential PET-MAD and D3(BJ), 3 runs (176 to 192 atoms): 80 to 102 s each on 8 vCPUs (AMD EPYC, Intel Xeon).", "r²SCAN+rVV10 relaxation in our DFT code, with the learned potential PET-MAD choosing the steps, 15 runs (154 to 192 atoms): 35 to 193 s each on 16 vCPUs (AMD EPYC, Intel Xeon).", "r²SCAN+rVV10 single point in our DFT code, with a search for lower electronic states, 20 runs (154 to 192 atoms): 46 to 258 s each on 16 vCPUs (AMD EPYC, Intel Xeon).", "r²SCAN+rVV10 relaxation of a molecule in our DFT code, with the learned potential PET-MAD choosing the steps, 3 runs (17 to 26 atoms): 37 to 83 s each on 8 vCPUs (AMD EPYC, Intel Xeon).", "r²SCAN+rVV10 single point of a molecule in our DFT code, with a search for lower electronic states, 3 runs (17 to 26 atoms): 52 to 101 s each on 8 vCPUs (AMD EPYC, Intel Xeon).", "search for the step's paths with the learned potential PET-MAD and D3(BJ) (192 atoms): 37,799 s on 16 vCPUs (AMD EPYC).", "searches for saddles and their ends with a learned potential, and not DFT, 2 runs (192 atoms): 26 to 1,136 s each on one shared H100.", "r²SCAN+rVV10 search for saddles and their ends in our DFT code, with the learned potential PET-MAD choosing the steps, 3 runs (192 atoms): 1,994 to 3,546 s each on 16 vCPUs (AMD EPYC, Intel Xeon).", "rev-vdW-DF2 single point in our DFT code, with a search for lower electronic states, 2 runs (166 to 175 atoms): 40 to 60 s each on 16 vCPUs (AMD EPYC).", "RPBE single point in our DFT code, with a search for lower electronic states, 2 runs (166 to 175 atoms): 36 to 38 s each on 16 vCPUs (AMD EPYC).", "HSE06-D3(BJ) single point in our DFT code, with a search for lower electronic states (175 atoms): 179 s on 16 vCPUs (AMD EPYC).", "ωB97M-V single point in our DFT code, with a search for lower electronic states (175 atoms): 986 s on 16 vCPUs (Intel Xeon).", "rev-vdW-DF2 single point of a molecule in our DFT code, with a search for lower electronic states, 2 runs (17 to 26 atoms): 20 to 68 s each on 8 vCPUs (AMD EPYC, AMD EPYC 9755).", "RPBE single point of a molecule in our DFT code, with a search for lower electronic states, 2 runs (17 to 26 atoms): 24 to 44 s each on 8 vCPUs (AMD EPYC, AMD EPYC 9755).", "HSE06-D3(BJ) single point of a molecule in our DFT code, with a search for lower electronic states (26 atoms): 49 s on 16 vCPUs (Intel Xeon).", "ωB97M-V single point of a molecule in our DFT code, with a search for lower electronic states (26 atoms): 94 s on 16 vCPUs (Intel Xeon).", "HSE06-D3(BJ) single point of a molecule in our DFT code, with a search for lower electronic states (17 atoms): 56 s on 8 vCPUs (AMD EPYC).", "ωB97M-V single point of a molecule in our DFT code, with a search for lower electronic states (17 atoms): 135 s on 8 vCPUs (AMD EPYC).", "HSE06-D3(BJ) single point in our DFT code, with a search for lower electronic states (166 atoms): 13 s on one H200.", "ωB97M-V single point in our DFT code, with a search for lower electronic states (166 atoms): 23 s on one H100.", "rev-vdW-DF2 single points on 5 structures in our DFT code, with a search for lower electronic states (192 atoms): 327 s on 16 vCPUs (AMD EPYC).", "RPBE single points on 5 structures in our DFT code, with a search for lower electronic states (192 atoms): 411 s on 16 vCPUs (Intel Xeon).", "HSE06-D3(BJ) single points on 5 structures in our DFT code, with a search for lower electronic states (192 atoms): 2,994 s on 16 vCPUs (Intel Xeon).", "ωB97M-V single points on 5 structures in our DFT code, with a search for lower electronic states (192 atoms): 126 s on one H100.", "r²SCAN+rVV10 force constants by finite differences in our DFT code, 6 runs (166 to 192 atoms): 544 to 1,997 s each on 16 vCPUs (AMD EPYC, AMD EPYC 9R45, Intel Xeon).", "r²SCAN+rVV10 force constants by finite differences in our DFT code, 2 runs (17 to 26 atoms): 328 to 1,610 s each on 8 vCPUs (AMD EPYC, AMD EPYC 9755)."]}